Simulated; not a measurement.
{"formula": "C8H24Cl4N2Pb", "space_group": "Cmc2_1", "property": "spin–orbit splittings at the band edges", "method": {"name": "r²SCAN with spin–orbit coupling", "program": "dft", "known_error": "In our tests on 11 semiconductors with no atom heavier than tellurium, r²SCAN's split-off energies were typically 5% under the measured ones (in Carrier and Wei, arXiv:cond-mat/0403409), while its gaps are usually too narrow, and its spin splittings have had only one test against measurement (Sakano et al., arXiv:1205.3005)."}, "notes": ["The bands, and so the gap, were made self-consistent with spin–orbit coupling, with no atom moved.", "Coordinates of k are in the reciprocal axes of the conventional cell.", "The remaining notes are on the crystal's structure and ground state.", "Without spin–orbit coupling, the gap in r²SCAN+rVV10 of a halide of Tl or Pb is typically about 10% too narrow.", "With spin–orbit coupling a gap in r²SCAN+rVV10 is usually too narrow, so it needn't be nearer the real one than the gap without."], "values": {"r²SCAN_gap_without_the_coupling_eV": 3.6, "r²SCAN_gap_with_the_coupling_eV": 2.61, "valence_top_at": "near k = (0.6, 0.02, 0)", "conduction_bottom_at": "near k = (0.08, 0.08, 0)", "valence_spin_splitting_meV": 8, "valence_spin_splitting_coefficient_α_eV_Å": 0.23, "conduction_spin_splitting_meV": 170, "conduction_spin_splitting_coefficient_α_eV_Å": 1.3}, "structure": {"cell": {"a": 27.25, "b": 7.938, "c": 7.722}, "sites": [["N", "8b", 0.0874, 0.1628, -0.0041], ["H", "8b", 0.0503, 0.1766, 0.0081], ["H", "8b", 0.0959, 0.1826, 0.8664], ["H", "8b", 0.0959, 0.0393, 0.0276], ["H", "8b", 0.1021, 0.259, 0.2428], ["H", "8b", 0.1011, 0.4108, 0.0745], ["H", "8b", 0.1789, 0.1349, 0.1116], ["H", "8b", 0.1786, 0.2958, 0.9549], ["H", "8b", 0.1867, 0.3482, 0.3462], ["H", "8b", 0.1844, 0.511, 0.1923], ["H", "8b", 0.228, 0.0553, 0.7779], ["H", "8b", 0.2378, 0.0958, 0.5557], ["H", "8b", 0.236, 0.2636, 0.7045], ["Pb", "4a", 0, 0.2629, 0.567], ["C", "8b", 0.1135, 0.2848, 0.1099], ["C", "8b", 0.1684, 0.2664, 0.0888], ["C", "8b", 0.1965, 0.3808, 0.2127], ["C", "8b", 0.2516, 0.3662, 0.1867], ["Cl", "4a", 0, 0.0475, 0.2637], ["Cl", "4a", 0, 0.4169, 0.8975], ["Cl", "8b", 0.1058, 0.2255, 0.5939]], "relaxed_in": "r²SCAN+rVV10", "starting_structure": "a measured one from the Crystallography Open Database"}, "ground_state": {"method": "r²SCAN+rVV10", "program": "dft", "energy_above_hull_meV_per_atom": 46, "magnetic_order": "none"}, "notes_on_the_results": {"notes": ["Without the coupling, neither edge is a threefold level that lies clear of the other bands, so no split-off energy is given.", "Spins at the valence edge: the band's two branches lie 7.5 meV apart. The edge lies 0.093 Å⁻¹ from the zone-boundary point k = (1, 0, 0), where time reversal makes them meet, and under 1 meV higher than the band there. Near that point they part by 2αk, with a linear coefficient α of 0.23 eV Å along [0 1 0] and next to nothing across it. The edge was found in a direction in which α is under 0.05 eV Å. The spins keep mostly to one axis, along [1 0 0]. Their component along it makes up 100% of their squared length, with each direction of k weighted by its splitting squared. Rashba's pattern makes up 51% of the spins' squared length, with the same weights.", "Spins at the conduction edge: the band's two branches lie 168 meV apart. The edge lies 0.069 Å⁻¹ from Γ, where time reversal makes them meet, and 38 meV lower than the band there. Near Γ they part by 2αk, with a linear coefficient α of 1.33 eV Å along [0 1 0] and next to nothing across it. The spins keep mostly to one axis, along [1 0 0]. Their component along it makes up 100% of their squared length, with each direction of k weighted by its splitting squared. Rashba's pattern makes up 50% of the spins' squared length, with the same weights."]}, "run_times": {"this_property": ["r²SCAN single point, 2 runs (78 atoms): 19 s (15 k-points) and 28 s (48 k-points) on 16 vCPUs (AMD EPYC).", "r²SCAN single point with band energies, 5 runs (78 atoms, 15 k-points): from 25 s (bands at 10 k-points) to 47 s (bands at 28 k-points) on 16 vCPUs (AMD EPYC), summing to 2.9 min.", "r²SCAN+SOC single point with band energies (78 atoms, 15 k-points, with a search for the band edges over many further k-points): 3.5 min on 16 vCPUs (AMD EPYC).", "Together these used 1.9 vCPU-hours."]}}